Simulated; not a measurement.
{"formula": "Mg8Pt6Sb", "space_group": "R-3", "property": "electric field gradients and quadrupole couplings", "method": {"name": "r²SCAN", "program": "dft", "known_error": "These runs use's own PAW data, which differ from the ground state's."}, "notes": ["The gradients are for atoms at rest. Vzz is the tensor's principal value of largest size. A coupling is the size of eQVzz/h, for the isotope's tabulated quadrupole moment Q (Stone, IAEA, INDC(NDS)-0833, 2021). A site's number counts its element's sites in the structure's order.", "Spin–orbit coupling is left out, which can move the gradients at and beside Pt and Sb. In our tests it moved some heavy elements' by next to nothing, and Bi's in Bi₂Se₃ by over half.", "We haven't compared a gradient at Pt with measurement, so the known error doesn't cover it."], "caution": "Some of these results are doubtful; see the notes after them.", "structure": {"cell": {"a": 7.697, "c": 16.35}, "sites": [["Mg", "6c", 0, 0, 0.3337], ["Mg", "18f", -0.0001, 0.3373, 0.8826], ["Pt", "18f", 0.0006, 0.6645, 0.9484], ["Sb", "3a", 0, 0, 0]], "relaxed_in": "r²SCAN", "starting_structure": "a calculated one from the Alexandria database"}, "values": {"sites": {"Mg1": {"Vzz_1e21_V_per_m2": 2.22, "asymmetry": 0.0, "isotope": "25Mg", "quadrupole_coupling_size_MHz": 10.7, "highest_NQR_line_MHz": 3.2}, "Mg2": {"Vzz_1e21_V_per_m2": -1.57, "asymmetry": 0.22, "isotope": "25Mg", "quadrupole_coupling_size_MHz": 7.53, "highest_NQR_line_MHz": 2.24}, "Pt": {"Vzz_1e21_V_per_m2": 7.78, "asymmetry": 0.36, "Vzz_axis": "at right angles to c"}, "Sb": {"Vzz_1e21_V_per_m2": 11.1, "asymmetry": 0.0, "isotope": "121Sb", "quadrupole_coupling_size_MHz": 145, "highest_NQR_line_MHz": 43.5}}}, "ground_state": {"method": "r²SCAN", "program": "dft", "energy_above_hull_meV_per_atom": 109, "magnetic_order": "none"}, "notes_on_the_results": {"notes": ["At Pt, a coarser mesh of k-points changes the gradient by 6%.", "By Löwdin's projections in the DFT code, Pt's d orbitals hold 9.46 electrons, and dxy + dx²−y² − (dxz + dyz)/2 − dz² is −0.05, with z along the axis of Vzz. These counts move charge from anions to cations, so they compare only between sites with like neighbours, and to about 0.03 electron. A positive imbalance makes Vzz more positive, but uneven p orbitals, which aren't counted, often outweigh it.", "The gradient at Pt is what is left of large parts that cancel.", "At Mg1, Mg2 and Sb, a coarser mesh of k-points may change the gradient by up to a quarter, or by 0.04 × 10²¹ V/m² where it is small."]}, "run_times": {"this_property": ["r²SCAN single point with electric field gradients (15 atoms, 9×9×9 k-mesh): 1.7 min on 4 vCPUs (Intel Xeon).", "r²SCAN single point with electric field gradients on a coarser k-mesh as a check (15 atoms, 324 k-points): 1.8 min on 4 vCPUs (Intel Xeon).", "r²SCAN single point (15 atoms, 324 k-points): 8 s on 16 vCPUs (AMD EPYC).", "Together these used 16 vCPU-minutes."]}}